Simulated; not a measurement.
{"formula": "NbRuSb", "space_group": "F-43m", "property": "point defect", "of": {"defect": "Ge on Sb's site"}, "method": {"name": "HSE06 supercell at one k-point, with the atoms held where r²SCAN left them after a search in PBEsol, and corrected for its size", "program": "VASP 6.6.1, with our DFT code for the band gap and the permittivities, and pydefect 0.10.1 for the correction", "known_error": "Only two deep acceptors' levels were checked, which were 0.06 and 0.13 eV deeper than measured."}, "notes": ["Charges from +1 to −1 were calculated, in a supercell of 48 atoms whose images lie 10.7 Å apart. There, at one mean-value k-point, away from Γ, VASP relaxed six defect structures with PBEsol, and then, with r²SCAN, the best at each charge that the defect held. A relaxation stops, often at its first step in the second functional, once it is predicted to gain under 4 meV more in the first or 8 meV in the second, and that gain is counted. One that runs out of steps may have up to 50 meV left. The size correction (after Kumagai and Oba) uses a static permittivity of 35.", "This method can miss carriers that trap themselves on low-spin Co in its oxides, so it may miss one on Ru here, and a shallow level may in truth be deep.", "Only the nearest neighbours are listed, so longer bonds may be left out.", "A shallow level's depth isn't the hybrid's own, since the model takes its mass and permittivity from the study in r²SCAN."], "caution": "Some of these results are doubtful; see the notes after them.", "values": {"host_band_gap_eV": 1.02, "stable_charges": [0, -1], "transition_levels": [{"charges": "0/-1", "above_valence_band_eV": 0.0, "below_conduction_band_eV": 1.02, "kind": "shallow acceptor"}]}, "structure": {"cell": {"a": 6.162}, "sites": [["Nb", "4a", 0, 0, 0], ["Ru", "4c", 0.25, 0.25, 0.25], ["Sb", "4b", 0.5, 0.5, 0.5]], "relaxed_in": "r²SCAN", "starting_structure": "a calculated one from the Materials Project"}, "ground_state": {"method": "r²SCAN", "program": "our DFT code", "energy_above_hull_meV_per_atom": 0, "magnetic_order": "none"}, "notes_on_the_results": {"notes": ["VASP then ran HSE06 on two of the defect's structures and on the perfect cell, with the atoms held. Those are the states that were stable in r²SCAN or might become so, and the hybrid hasn't tested any other charge. The valence-band top is the perfect cell's highest level, moved by r²SCAN's step from its k-point to the true top, and the gap of 1.0 eV is HSE06's by our DFT code. These values leave out spin–orbit coupling, which narrows the ground state's gap by 0.02 eV.", "As the Fermi level rises through the gap, the defect's charge goes from 0 to −1. (0/−1) is shallow: no deeper state of its hole was found, and a hydrogen-like model with a calculated band mass of 0.73 free-electron masses binds it by under 0.01 eV. No positive state was found to be stable in the gap.", "Counting from the valence-band top, the study from r²SCAN's energies, in the same gap, has (0/−1) shallow, under 0.01 eV from the valence-band top by a hydrogen-like model.", "At a charge of −1, it has 4 Ru at 2.63 Å and 6 Nb at 3.03 Å, where Sb had 4 Ru at 2.67 Å and 6 Nb at 3.08 Å.", "In HSE06 some of the charge is in a band at a charge of 0, so that state is left out.", "These further numbers aren't settled. A state at a charge of 0 isn't counted, since some of the charge is in a band. If it is counted, then by HSE06's own states, at 0 and −1, (0/−1) lies 0.07 eV inside the valence band. The energy of so spread a hole depends on the cell. At its one k-point, the perfect crystal's highest filled level lies 0.36 eV below the valence-band top, and the hole gains up to 0.14 eV by exchange with itself.", "The remaining notes are on the crystal's structure and ground state.", "Without spin–orbit coupling, a narrow gap in r²SCAN of a compound of Sb, Te, Hg or Tl can be too wide as well as too narrow."]}, "run_times": {"this_property": ["Our DFT code, r²SCAN single point (3 atoms, 6×6×6 k-mesh): 6 s on 4 vCPUs (AMD EPYC).", "Our DFT code, HSE06 single point with band energies (3 atoms, 6×6×6 k-mesh, bands at 3 k-points): 20 s on 16 vCPUs (AMD EPYC).", "Our DFT code, r²SCAN single point with band energies (3 atoms, 7×7×7 k-mesh, bands at 4 k-points): 5 s on 4 vCPUs (AMD EPYC).", "Our DFT code, r²SCAN DFPT Γ-point phonons, permittivity and Born charges with their ground state (3 atoms, 6×6×6 k-mesh, further k-points of its own for the field's response): 14 s on 4 vCPUs (AMD EPYC).", "pydefect, finite-size charge corrections, 6 runs: 2 s each on 4 vCPUs (Intel Xeon), summing to 12 s.", "Its runs, timed or not, include those on the perfect crystal, and the semilocal search for the defect's structures."]}}